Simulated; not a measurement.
{"formula": "Cu2ZnGeS4", "space_group": "Pmn2_1", "property": "point defect", "of": {"defect": "F on S's site", "site": ["S", "2a", 0, 0.341, 0.8723]}, "method": {"name": "HSE06 supercell at one k-point, with the atoms held where r²SCAN left them after a search in PBEsol, and corrected for its size", "program": "VASP 6.6.1, with our DFT code for the band gap and the permittivities, and pydefect 0.10.1 for the correction", "known_error": "Twenty donors' levels were 0.13 eV from measured ones on average, but the eight deeper than 0.1 eV were 0.3 off and the worst 1.2."}, "notes": ["Only the nearest neighbours are listed, so longer bonds may be left out.", "The remaining notes are on the crystal's structure and ground state.", "A real form can lie above another if it is made at high pressure or temperature. DFT can also misrank two forms, as r²SCAN puts rutile above anatase, and hcp Co above bcc.", "r²SCAN puts Cu's and Ag's filled d levels too high, so such a compound's gap is typically 0.6 to 1.1 eV too narrow, and can close."], "caution": "The crystal's structure or ground state is in some doubt; see the notes after the results.", "structure": {"cell": {"a": 7.414, "b": 6.482, "c": 6.17}, "sites": [["Cu", "4b", 0.2492, 0.17, 0], ["Zn", "2a", 0, 0.3437, 0.4924], ["Ge", "2a", 0, 0.6672, 0.9924], ["S", "2a", 0, 0.341, 0.8723], ["S", "2a", 0, 0.678, 0.3571], ["S", "4b", 0.2441, 0.8379, 0.8686]], "relaxed_in": "r²SCAN", "starting_structure": "a calculated one from the Materials Project"}, "values": {"host_band_gap_eV": 1.77, "stable_charges": [1, -1], "transition_levels": [{"charges": "+1/-1", "above_valence_band_eV": 0.91, "below_conduction_band_eV": 0.86}]}, "ground_state": {"method": "r²SCAN", "program": "our DFT code", "energy_above_hull_meV_per_atom": 6, "magnetic_order": "none"}, "notes_on_the_results": {"notes": ["Charges from +1 to −1 were calculated, in a supercell of 64 atoms whose images lie 11.6 Å apart. There, at one mean-value k-point, away from Γ, VASP relaxed eleven defect structures with PBEsol, and then, with r²SCAN, the best at each charge that the defect held. A relaxation stops, often at its first step in the second functional, once it is predicted to gain under 4 meV more in the first or 8 meV in the second, and that gain is counted. One that runs out of steps may have up to 50 meV left. The size correction (after Kumagai and Oba) uses a static permittivity of 9.3 to 10.2 by axis. Of three sites it is on the one that is lowest at a charge of +1, by 0.09 and 0.13 eV in PBEsol. Its other charges were started only there, and on another site its levels may differ.", "VASP then ran HSE06 on four of the defect's structures and on the perfect cell, with the atoms held. Those are the states that were stable in r²SCAN or might become so, and the hybrid hasn't tested any other charge. The valence-band top is the perfect cell's highest level, moved by r²SCAN's step from its k-point to the true top, and the gap of 1.8 eV is HSE06's by our DFT code.", "As the Fermi level rises through the gap, the defect's charge goes from +1 to −1. (+1/−1) lies 0.91 eV above the valence-band top and 0.86 eV below the conduction-band bottom. It takes more than one electron at once (negative U), and there the charge 0 lies 0.24 eV higher.", "Counting from the valence-band top, the study from r²SCAN's energies, in the same gap, has (+1/−1) at 0.85 eV.", "At a charge of +1, it has 1 Ge at 1.88 Å and 1 Zn at 2.19 Å, where S had 1 Ge at 2.24 Å, 2 Cu at 2.29 Å and 1 Zn at 2.34 Å (of which 2 Cu are now 3.29 Å away), and lies 0.7 Å off the site. At a charge of −1, it has 1 Zn at 1.94 Å and 2 Cu at 2.25 to 2.45 Å, where S had 1 Ge at 2.24 Å, 2 Cu at 2.29 Å and 1 Zn at 2.34 Å (of which 1 Ge is now 2.81 Å away), and lies 0.9 Å off the site.", "The remaining notes are on the crystal's structure and ground state.", "The crystal lies 6 meV per atom above another structure of this formula, one from our own calculations in space group I-4."]}, "run_times": {"this_property": ["Our DFT code, r²SCAN single point (16 atoms, 36 k-points): 16 s on 4 vCPUs (AMD EPYC).", "Our DFT code, HSE06 single point with band energies (16 atoms, 54 k-points, bands at 1 k-point): 2.0 min on 16 vCPUs (AMD EPYC).", "Our DFT code, r²SCAN single point with band energies (16 atoms, 64 k-points, bands at 4 k-points): 22 s on 4 vCPUs (AMD EPYC).", "Our DFT code, r²SCAN DFPT Γ-point phonons, permittivity and Born charges with their ground state (16 atoms, 96 k-points, 294-point k-mesh for the density and further k-points of its own for the field's response): 3.4 min on 16 vCPUs (AMD EPYC).", "pydefect, finite-size charge corrections, 15 runs: 2 to 3 s each on 4 vCPUs, summing to 34 s.", "Its runs, timed or not, include those on the perfect crystal, and the semilocal search for the defect's structures."]}}